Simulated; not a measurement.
{"formula": "Sr2Pd6BP", "space_group": "R-3m", "property": "optical response and colour of a metal", "method": {"name": "r²SCAN", "program": "dft", "known_error": "In our tests on 21 metals, its reflectance near 633 nm missed the measured one by 4 percentage points in the median, but by 19 to 28 in copper, TiN and AuAl₂, and in an earlier test by 38 in VN."}, "notes": ["The spectrum is that of independent particles, without local fields or spin–orbit coupling. The free electrons' damping isn't calculated, but taken as 0.1 eV. The transitions between bands are smeared by 0.1 eV, and their lifetimes, which would smooth peaks and dips, are left out.", "A reflectance is a flat surface's at normal incidence, and the colour is that of its mirror reflection in daylight. They and ε are means over polarisations. The film is free-standing and has that mean ε, and the sunlight is AM1.5G. The sphere is far smaller than the wavelength, and a value for a range is a mean over photon energy. The dip is the lowest clear local minimum from 390 to 750 nm, and its place is only rough.", "The lowest plasmon is taken as the first energy at which ε₁ rises through zero with an ε₂ under 2, or under 5 if that zero is sharp. The strongest peak of energy loss can lie far higher. Over 8 eV ε₁ often grazes zero, so the plasmon can be many eV wide, and another zero could have counted. Its energy hasn't been tested against measurement."], "structure": {"cell": {"a": 5.955, "c": 17.533}, "sites": [["Sr", "6c", 0, 0, 0.223], ["Pd", "18h", 0.1568, 0.8432, 0.605], ["B", "3a", 0, 0, 0], ["P", "3b", 0, 0, 0.5]], "relaxed_in": "r²SCAN", "starting_structure": "a calculated one from the Alexandria database"}, "values": {"unscreened_plasma_energy_of_free_electrons_eV": 2.87, "least_unscreened_plasma_energy_over_polarisations_eV": 2.65, "polarisation_of_plasmon_and_onset": "along c", "lowest_plasmon_eV": 11.67, "interband_onset_eV": null, "reflectance_percent": {"450 nm": 38, "550 nm": 51, "633 nm": 52, "650 nm": 50}, "permittivity_at_633_nm": {"ε1": -0.14, "ε2": 18}, "dip_in_reflectance": {"wavelength_nm": 450, "reflectance_percent": 38}, "interband_ε2": {"0.5 eV": 103, "0.75 eV": 41, "1 eV": 22, "1.25 eV": 11, "1.5 eV": 8.5, "2 eV": 17, "3 eV": 9.9, "5 eV": 4.7}, "plasmonic_quality_−ε1/ε2_at_633_nm": 0.01, "colour_CIELAB": {"L*": 76, "a*": 0, "b*": 11, "C*": 11}, "sunlight_absorbed_by_an_opaque_piece_percent": 46, "daylight_through_a_10_nm_film_percent": 35, "width_of_hyperbolic_range_eV": 0.0, "absorption_of_a_small_sphere_in_water_um2_per_um3": {"400 to 700 nm": 22, "700 to 1350 nm": 9.5}, "mean_interband_ε2_from_800_to_2500_nm": 29}, "ground_state": {"method": "r²SCAN", "program": "dft", "energy_above_hull_meV_per_atom": 42, "magnetic_order": "none"}, "notes_on_the_results": {"notes": ["The free electrons' plasma energy is 2.87 eV (2.7 across c and 3.3 along c). The plasmon is given for light polarised along c, where the crystal conducts best. That polarisation's ε₁ first rises through zero at 1.30 eV, but with an ε₂ of 10 that is too damped to count as a plasmon. The lowest zero that is sharp, or has little loss, is the plasmon at 11.67 eV.", "Up to 8 eV, the mean ε₂ of the transitions between bands has a local peak of 18 at 1.9 eV. For light polarised along c, the ε₂ of the transitions between bands is already over 1 at 0.3 eV, the lowest energy that is looked at, so no onset is given. A clear window, in which it stays under 1 just above the plasmon, is looked for only where the plasmon lies under 5 eV.", "At 633 nm, depending on the polarisation, it reflects 51% across c and 54% along c, a contrast of 4 points by the unrounded values.", "Between 0.5 and 5 eV, a small sphere of it in water absorbs with its most prominent peak at 1.52 eV, where its cross-section for each volume is 16 μm² per μm³ and ε is −3.6 + 8.5i for the polarisation that absorbs most. By 5 eV that cross-section has risen further, to 58. The sphere's plasmon needs ε₁ near −3.5 and a small ε₂.", "From 3.91 eV to 4.41 eV, ε₁ is negative for one polarisation and positive for another, and that is the widest of several such stretches. But to count as hyperbolic it has to be larger in size than ε₂ in both, and no such range is 0.05 eV wide. Within that stretch it comes nearest at 4.09 eV, where ε is 0.53 + 4.6i across c and −0.71 + 6.1i along c."]}, "run_times": {"this_property": ["r²SCAN single point with independent-particle optics (10 atoms, 432 k-points, 162 bands, k·p interpolation between the k-points): 1.8 min on 4 vCPUs (AMD EPYC)."]}}